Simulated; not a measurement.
{"formula": "Ba2InTaO6", "space_group": "Fm-3m", "property": "point defect", "of": {"defect": "Ta vacancy"}, "method": {"name": "r²SCAN supercell at one k-point, searched from several starting structures in PBEsol, corrected for its size, and set against HSE06's band edges", "program": "VASP 6.6.1, with our DFT code for the band edges and the permittivity, and pydefect 0.10.1 for the correction", "known_error": "This sort of defect wasn't checked systematically, but donors' levels deeper than 0.1 eV were 0.4 eV from measured ones on average, and anion vacancies' 0.6 eV, and localised holes were up to 0.8 eV too deep; formation energies were 0.5 eV off for Schottky and Frenkel pairs, nearly all in halides, and a like calculation of neutral oxygen vacancies was 0.8 eV off."}, "notes": ["The remaining notes are on the crystal's structure and ground state.", "In a wide-gap oxide of Ti, V, Nb, Ta, Mo or W, the gap in r²SCAN is typically 0 to 15% below the measured edge of absorption, by our tests."], "caution": "Some of these results are doubtful; see the notes after them.", "values": {"host_band_gap_eV": 5.88, "stable_charges": null, "transition_levels": [{"charges": "+3/+2", "above_valence_band_eV": null, "below_conduction_band_eV": null}, {"charges": "+2/0", "above_valence_band_eV": null, "below_conduction_band_eV": null}, {"charges": "0/-1", "above_valence_band_eV": null, "below_conduction_band_eV": null}, {"charges": "-1/-4", "above_valence_band_eV": null, "below_conduction_band_eV": null}, {"charges": "-4/-5", "above_valence_band_eV": null, "below_conduction_band_eV": null}], "formation_energy_with_fermi_level_at_valence_band_top_eV": {"+3": null, "+2": 3.56, "0": 6.57, "-1": 8.28, "-2": null, "-4": null, "-5": null}, "formation_energy_with_fermi_level_in_mid_gap_eV": null, "growth_for_these_energies": {"favours_the_defect": "most", "chemical_potentials_from_elements_at_0_K_eV": {"Ta": -10.84}, "in_equilibrium_with": ["O₂ gas at 1000 K and 1 bar", "solid Ba₄InTaO₈ (structure by analogy)", "solid BaIn₂O₄ from OQMD"]}, "opposite_growth": {"chemical_potentials_from_elements_at_0_K_eV": {"Ta": -3.37}, "in_equilibrium_with": ["elemental In", "solid Ba₅Ta₄O₁₅ from the Materials Project"], "adds_to_formation_energy_eV": 7.46}, "unpaired_electrons": {"+3": 2, "+2": null, "0": 1, "-1": 0, "-4": null, "-5": null}}, "structure": {"cell": {"a": 8.305}, "sites": [["Ba", "8c", 0.25, 0.25, 0.25], ["In", "4a", 0, 0, 0], ["Ta", "4b", 0.5, 0.5, 0.5], ["O", "24e", 0.2604, 0, 0]], "relaxed_in": "r²SCAN", "starting_structure": "a calculated one from the Materials Project"}, "ground_state": {"method": "r²SCAN", "program": "our DFT code", "energy_above_hull_meV_per_atom": 0, "magnetic_order": "none"}, "notes_on_the_results": {"notes": ["Charges from +3 to −5 were calculated, in a supercell of 60 atoms whose images lie 10.2 Å apart. There, at one mean-value k-point, away from Γ, VASP relaxed 62 defect structures with PBEsol, and then, with r²SCAN, the best at each charge that the defect held. A relaxation stops, often at its first step in the second functional, once it is predicted to gain under 4 meV more in the first or 8 meV in the second, and that gain is counted. One that runs out of steps may have up to 50 meV left. The size correction (after Kumagai and Oba) uses a static permittivity of 26.", "Aligned by the mean electrostatic potential, HSE06's valence-band top lies 0.76 eV below r²SCAN's, and its conduction-band bottom 0.33 eV above r²SCAN's, whose gap is 4.79 eV with the supercell's settings. These values leave out spin–orbit coupling, which narrows the ground state's gap by 0.05 eV. Unless it is said below, a deep level stays put while those edges move, so its depth changes by that edge's shift.", "At the level (−4/−5) the hole is localised on a single O (one with 4 Ba and 1 In neighbours). Its energy is taken from the orbital that it empties, in the distorted cell with that orbital filled, since r²SCAN would spread it out, and moves with the valence-band top from r²SCAN to HSE06.", "At a charge of −5, its 6 nearest O (at first 1.99 Å away) move about 0.2 Å outwards. At a charge of −1, one O atom nearby moves 1.6 Å towards the site, and then has 2 O at 1.48 Å. At a charge of 0, with one unpaired electron and 83% of the atoms' spin on four O, one O atom nearby moves 1.6 Å towards the site, and then has 2 O at 1.39 Å. At a charge of +2, with one unpaired electron and 76% of the atoms' spin on two O, one O atom nearby moves 1.6 Å, and then has 2 O at 1.46 Å, while one other O atom moves 1.4 Å, and 5 atoms have between them formed 3 O–O bonds of 1.37 to 1.47 Å. At a charge of +3, with two unpaired electrons and 68% of the atoms' spin on three O, one O atom nearby moves 1.6 Å, and then has 1 O at 1.35 Å, while one other O atom moves 1.6 Å, and 5 atoms have between them formed 3 O–O bonds of 1.35 to 1.42 Å. At a charge of −4 the defect has the localised hole. 63% of its orbital is on one O, with 8% on another O nearby. The first O's bond to In, of 2.02 Å, lengthens by 0.08 Å, and its 4 bonds to Ba, of 2.65 to 2.70 Å, lengthen by between 0.01 and 0.19 Å.", "At a charge of −3 or above, the vacancy's holes can bond the anions around it in many ways. So further starting structures brought those anions together, or moved one towards the empty site. The most promising new structures, if any, were also relaxed in r²SCAN, and count where it finds them clearly lower. A still lower one isn't ruled out. The spin isn't settled, since with three unpaired electrons the charge of +2 lies only about 0.15 eV higher than with one. At a charge of −5 the correction for the cell's size is 3.4 eV. It takes the charge as a point, and hasn't been tested here at so high a charge, so what rests on that state is less sure than usual.", "This method gives each carrier all of its band edge's move from r²SCAN to HSE06, or none of it, though a carrier may really take a part. Carriers that several atoms near the defect share are given none, which may leave the calculated state too low at a charge of +3, +2, +1, 0, −2 and −3. So the energy at a charge of +3, +1 or −3 turns on that, and isn't settled. That leaves the list of stable charges and the levels (+3/+2), (+2/0) and (0/−1) unsettled.", "With the Fermi level at the conduction-band bottom, In on Ta's site and a distant vacancy of In together seem to cost less, so there this vacancy may turn into such a pair. By this method a hole also traps itself in the perfect crystal, by 0.40 eV, so no more than the rest of its depth binds it to the defect.", "These numbers aren't settled, and are only for information. The charges that came out stable are +3, +2, 0, −1, −4 and −5. Counted from the valence-band top, the runs put the level (+3/+2) at 1.32 eV, the level (+2/0) at 1.51 eV and the level (0/−1) at 1.71 eV.", "O₂ is taken as no richer than at 1000 K and 1 bar, and all else is at 0 K. With the Fermi level near enough to the conduction-band bottom its energy is below zero, so it would form until it had pushed the Fermi level back.", "The size correction reaches 3.4 eV, so the energy at a charge of −5 is less sure. Each charge's spin was chosen at a k-point that splits degenerate levels, and in PBEsol unless another came close there, so a higher one may be the true one. Only the nearest neighbours are listed, so longer bonds may be left out. In such a compound of Ta, HSE06's gap may be too wide as well as too narrow, and the levels' depths err with it. The edges' error also passes into the formation energies of charged states, and of those with a shallow or localised carrier.", "Separate calculations, on this crystal or similar ones, suggest that, at a charge of −2, −3, −4 or −5, the vacancy may have a lower structure than this search found, in which an atom of another element has left its own site for the empty one. So the values that this is estimated to change most aren't given, and others may be off by some tenths of an eV. The other values and notes are for the structures that were found, which may persist behind a barrier that wasn't calculated."]}, "run_times": {"this_property": ["Our DFT code, HSE06 single point with band energies (10 atoms, 4×4×4 k-mesh, bands at 1 k-point): 33 s on 16 vCPUs (Intel Xeon).", "Our DFT code, r²SCAN single point with band energies (10 atoms, 5×5×5 k-mesh, bands at 4 k-points): 6 s on 4 vCPUs (Intel Xeon).", "Our DFT code, r²SCAN DFPT Γ-point phonons, permittivity and Born charges with their ground state (10 atoms, 4×4×4 k-mesh, further k-points of its own for the field's response): 30 s on 4 vCPUs (AMD EPYC).", "pydefect, finite-size charge corrections, 83 runs: 2 to 5 s each on 4 vCPUs, summing to 3.6 min.", "Its runs, timed or not, include those on the perfect crystal, and any on an element, but not those behind its hull of competing phases."]}}